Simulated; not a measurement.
{"formula": "BaPtPuO6", "space_group": "P-31c", "property": "effective masses", "method": {"name": "r²SCAN without spin–orbit coupling or phonons, as the bare bands' conductivity masses, averaged over each edge's carriers at 300 K", "program": "The DFT code and BoltzTraP2 26.3.1"}, "notes": ["A carrier's mass is the harmonic mean over directions.", "The distance to the next band is the least at one k-point, among the states within 0.1 eV of the edge.", "The masses are averaged over magnetic domains.", "A density-of-states mass is that of one band with both spins which would hold as many carriers.", "The moments are held in their order, which a real crystal may have lost at 300 K. Another order, even of nearly the same energy, can halve or double a heavy mass.", "Values are capped at 50 mₑ. A heavier mass is only rough, and the interpolation's noise can make it far too light.", "In reality an actinide's 5f bands are much changed by spin–orbit coupling and by correlation, which are left out, so the figures for any edge that is made of them are only a rough guide.", "The remaining notes are on the crystal's structure and ground state.", "A partly filled 5f shell has several states in r²SCAN, and a calculation can end in one that is up to 0.1 eV per atom above the lowest, with another gap and another ranking of the magnetic orders.", "r²SCAN puts the filled 5f levels of plutonium too high and the empty ones too low, so the real gap may be much wider than r²SCAN's, as it was by 1.5 to 2 eV in our tests of three dioxides.", "r²SCAN can choose the wrong magnetic order, or give one to a crystal that really has none."], "caution": "Some of these results are doubtful; see the notes after them.", "structure": {"cell": {"a": 5.338, "c": 11.898}, "sites": [["Ba", "2b", 0, 0, 0], ["Pt", "2c", "1/3", "2/3", 0.25], ["Pu", "2d", "2/3", "1/3", 0.25], ["O", "12i", 0.0091, 0.3676, 0.1546]], "relaxed_in": "r²SCAN", "starting_structure": "a calculated one from the Alexandria database"}, "values": {"electron_mass_mₑ": 27, "electron_masses_by_direction_mₑ": {"in the ab plane": 20, "along c": "over 50"}, "electron_density_of_states_mass_mₑ": 15, "effective_density_of_conduction_states_at_300_K_per_cm3": 1.4e+21, "conduction_bottom_at": "M", "distance_to_the_next_conduction_band_of_its_spin_eV": 0.0, "distance_to_the_conduction_bottom_of_the_other_spin_eV": 0.63, "hole_mass_mₑ": 8.8, "hole_masses_by_direction_mₑ": {"in the ab plane": 7.4, "along c": 14}, "hole_density_of_states_mass_mₑ": 3.5, "effective_density_of_valence_states_at_300_K_per_cm3": 1.6e+20, "valence_top_at": "Γ", "distance_to_the_next_valence_band_of_its_spin_eV": 0.0, "distance_to_the_valence_top_of_the_other_spin_eV": 0.23}, "ground_state": {"method": "r²SCAN", "program": "dft", "energy_above_hull_meV_per_atom": 86, "magnetic_order": "ferromagnetic", "kind_of_order_is_decided_in_this_method": false}, "notes_on_the_results": {"notes": ["Electrons, whose edge lies at M: 20.3 mₑ in the ab plane and 74 along c, with a harmonic mean of 26.8. Their density-of-states mass, that of one band with both spins which would hold as many carriers as all their valleys do, is 14.6 mₑ. At the edge's own wavevector, the next band of its spin lies 0.06 eV higher. Among the states within 0.1 eV of the edge, that vertical distance falls to zero. The other spin's edge lies about 0.63 eV higher.", "The gap of these bands, 0.76 eV, is well under HSE06's, 2.01, so their edges may be other states than the real ones, or have other shapes.", "The remaining notes are on the crystal's structure and ground state.", "The ground state's moments on plutonium are the spins alone, without the orbital moments that spin–orbit coupling brings. The real moments on plutonium, and their order, may be quite different, or they may vanish.", "The magnetic order is undecided, since the lowest states are too close to rank with confidence.", "The gap depends on the order: in r²SCAN and on the same k-points, another state, with opposed spins and no net moment, has a gap that is 0.06 eV wider.", "A distortion to a lower symmetry strains the crystal by up to 0.4% and shifts atoms by up to 0.04 Å, which is averaged out in the structure that is given."], "on_the_method": {"known_error": "We have no test on magnets or on bands as narrow as its electrons' and holes', whose masses depend strongly on the functional, and whose real carriers often hop as small polarons."}}, "run_times": {"this_property": ["r²SCAN single point with band energies, 5 runs (18 atoms, 147 k-points, spin-polarised): from 24 s (bands at 21 k-points) to 1.9 min (bands at 226 k-points) on 16 vCPUs, summing to 4.3 min.", "BoltzTraP2, band interpolation and Boltzmann transport (18 atoms, 12 bands, 264 irreducible k-points): 6 s on 4 vCPUs (AMD EPYC).", "Together these used 69 vCPU-minutes."]}}